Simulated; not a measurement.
{"series": "B between the atoms in 4H-SiC, at each charge, as a scatterer of heat", "what_changes": "the charge", "about": "These values are gathered from the members' own records, and the series may have further members that aren't given here. A pair of members is compared in the methods that have both. The methods disagree on it if two put it in opposite orders, each by more than any stated margin, and it's otherwise too close to tell if one is within that margin. Signs are counted likewise. A percentage is null where the mean size is within the margin. Agreement between methods doesn't show that they're right.", "quantities": [{"quantity": "the thermal resistivity that 1e20 defects per cm³ add at 300 K, in m K/kW", "methods_and_checks": ["Each value is from VASP's force constants in that method, our T-matrix for one defect, and phono3py's Boltzmann equation, with our own sum over the three lowest branches. HSE06 and PBEsol take part of their force constants from r²SCAN, so the three aren't independent. Scattering by free carriers is left out, and for dopants that give them the measured added resistivity is typically four times r²SCAN's. For other impurities r²SCAN's is typically off by a factor of 1.6, either way. Both missed our pass mark of 1.5. Defects nearly always lower the conductivity, so the tally of signs says little here."], "members": [{"member": "a charge of +3", "r²SCAN": 1.0, "HSE06": 0.904, "PBEsol": 0.956}, {"member": "a charge of +1", "r²SCAN": 1.51, "HSE06": 1.51, "PBEsol": 1.48}], "agreement": {"all methods": {"on_each_member's_sign": {"agree": 2, "disagree": 0}, "on_each_pair's_order": {"agree": 1, "disagree": 0}}, "HSE06 against r²SCAN": {"on_each_member's_sign": {"agree": 2, "disagree": 0}, "on_each_pair's_order": {"agree": 1, "disagree": 0}, "mean_difference": -0.048, "mean_absolute_difference_as_percent_of_the_mean_size": 3.8, "mean_absolute_difference_in_changes_between_members_as_percent_of_their_mean_size": 18.8}, "PBEsol against r²SCAN": {"on_each_member's_sign": {"agree": 2, "disagree": 0}, "on_each_pair's_order": {"agree": 1, "disagree": 0}, "mean_difference": -0.037, "mean_absolute_difference_as_percent_of_the_mean_size": 2.9, "mean_absolute_difference_in_changes_between_members_as_percent_of_their_mean_size": 2.7}}}, {"quantity": "the fall in the conductivity, as a mean over directions, at 300 K with 1e20 defects per cm³, in per cent", "methods_and_checks": ["Each value is from VASP's force constants in that method, our T-matrix for one defect, and phono3py's Boltzmann equation, with our own sum over the three lowest branches. HSE06 and PBEsol take part of their force constants from r²SCAN, so the three aren't independent. Scattering by free carriers is left out, and for dopants that give them the measured added resistivity is typically four times r²SCAN's. For other impurities r²SCAN's is typically off by a factor of 1.6, either way. Both missed our pass mark of 1.5. Defects nearly always lower the conductivity, so the tally of signs says little here."], "members": [{"member": "a charge of +3", "r²SCAN": 29.2, "HSE06": 29.1, "PBEsol": 28.4}, {"member": "a charge of +1", "r²SCAN": 38.3, "HSE06": 40.6, "PBEsol": 38.0}], "agreement": {"margin": 1.0, "all methods": {"on_each_member's_sign": {"agree": 2, "disagree": 0}, "on_each_pair's_order": {"agree": 1, "disagree": 0}}, "HSE06 against r²SCAN": {"on_each_member's_sign": {"agree": 2, "disagree": 0}, "on_each_pair's_order": {"agree": 1, "disagree": 0}, "mean_difference": 1.1, "mean_absolute_difference_as_percent_of_the_mean_size": 3.6, "mean_absolute_difference_in_changes_between_members_as_percent_of_their_mean_size": 26.4}, "PBEsol against r²SCAN": {"on_each_member's_sign": {"agree": 2, "disagree": 0}, "on_each_pair's_order": {"agree": 1, "disagree": 0}, "mean_difference": -0.55, "mean_absolute_difference_as_percent_of_the_mean_size": 1.6, "mean_absolute_difference_in_changes_between_members_as_percent_of_their_mean_size": 5.5}}}]}